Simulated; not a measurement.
{"reaction": "P(iPr)3 → P(iPr)2 + iPr", "what": "Loss of iPr from triisopropylphosphine as a radical, in the gas", "ligands": {"iPr": "isopropyl"}, "about": "Each species is calculated as one uncharged molecule in vacuum, in its lowest form found, whatever its form in a real solid, liquid or vapour. Molecules are chosen to fill series, and some have never been made.", "series": ["Loss of iPr from M(iPr)3 as a radical, in the gas", "Loss of X from PX3 as a radical, in the gas", "Loss of iPr from P(iPr)Z2 as a radical, in the gas"], "method": {"program": "The DFT code, in Gaussian basis sets, with all electrons and scalar relativity (X2C).", "structures": "Shapes, conformers and spins were searched with the learned potential OrbMol-v2. The lowest few of each spin were then relaxed in PBE0-D3(BJ), which also gave the harmonic vibrations. That used x2c-TZVPPall on C and H, and the energies' basis on other atoms.", "energies": "Single points on those structures, each with a search for lower electronic states, in x2c-TZVPPall (quadruple zeta from K on) with added diffuse functions, and with no counterpoise correction. Open shells are unrestricted, and so is a singlet where that lowers it. Each species has the spin that is lowest in ωB97M-V, which is the main method. ωB97M(2) is a double hybrid.", "CCSD(T)": "On restricted Hartree–Fock orbitals, in x2c-TZVPPall, plus MP2's change on going to x2c-QZVPPall with added diffuse functions. Hf to Hg instead have cc-pwCVTZ-PP and cc-pwCVQZ-PP, with core potentials. The valence is correlated, with any shells just under it, and the rest is frozen. It isn't extrapolated to a complete basis.", "thermal_terms": "An ideal gas at 1 bar, of rigid rotors with PBE0-D3(BJ)'s unscaled harmonic vibrations. The entropy of modes under about 100 cm⁻¹ is damped by Grimme's formula. Only one conformer counts, so entropies and free energies of floppy molecules are rough. All the methods share these terms, and the spin–orbit shift.", "charges_and_bond_orders": "Intrinsic charges and spin populations come from the DFT code's own form of intrinsic atomic orbitals, and bond orders are Wiberg–Mayer indices in similar orbitals.", "spin_orbit_coupling": "Only degenerate radicals' first-order lowering is counted, from their PBE0 orbitals, or for a free atom from the DFT code's built-in PBE atom."}, "check_against_measurements": "On 36 measured main-group bond enthalpies (nearly all to H, halogens or alkyls, and none of them to Ga or In), ωB97M-V is off by a mean of 10 kJ/mol (3.1%), and passes the marks that were set beforehand. Its changes between like molecules are 18% off, and 40 of the 40 clear ones have the right sign. The other methods' mean errors are PBE0-D3(BJ) 4.7% on 39, r²SCAN-D4 5.4% on 39, ωB97M(2) 3.3%, CCSD(T) 3.3% on 38. Cases that the two ωB97M functionals were probably fitted to don't count for those.", "check_of_the_search": "Of 139 random reactions that were searched again, with 2.5 times the effort and other random starts, 0 of 263 species and 2 of 32 saddles came out over 4 kJ/mol lower. The largest fall in a barrier was 41 kJ/mol (13%). The reaction enthalpies moved by a mean of 0.1 kJ/mol (0.04%). That leaves out 1 whose repeat hadn't ended.", "products_less_reactants": {"enthalpy_at_298_K_kJ_per_mol": {"ωB97M-V": 279.0, "PBE0-D3(BJ)": 260.1, "r²SCAN-D4": 239.9, "ωB97M(2)": 282.9, "CCSD(T)": 276.9}, "agreement": "The 5 values agree on its sign. They span 43 kJ/mol, or 15% of ωB97M-V's.", "its_parts_kJ_per_mol": {"ωB97M-V electronic energy": 295.2, "spin–orbit shift": 0.0, "PBE0-D3(BJ) zero-point energy": -21.3, "heating to 298 K": 5.1}, "PBE0-D3(BJ)_entropy_at_298_K_J_per_mol_K": 211, "ωB97M-V_Gibbs_energy_at_1_bar_kJ_per_mol": {"298 K": 216, "500 K": 174, "700 K": 132}, "D3(BJ)_dispersion's_part_of_PBE0's_value_kJ_per_mol": 24.2}, "the_broken_bond_in_PBE0-D3(BJ)": {"ligand": "iPr", "distances_Å": {"P–C": 1.876}, "bond_order": 0.94, "relaxed_force_constant_N_per_m": 245, "ligand's_intrinsic_charge_e": -0.16, "ligand's_Bader_charge_e": -0.45, "electronic_energy_to_part_the_unrelaxed_fragments_kJ_per_mol": 319, "their_relaxation_afterwards_kJ_per_mol": {"the rest": -4, "the ligand": -40}}, "ceilings_on_the_rate": {"method": "A rough ceiling, as no path was searched: the equilibrium constant, times the rate at which the two products would rejoin if every collision of hard spheres 5 Å across did so, and at most kT/h. A barrier to rejoining, a change of spin or the need to line up makes the real rate lower, perhaps by powers of ten. It's the forward rate alone, in the high-pressure limit, so a small molecule at a reactor's pressure can be far slower, and a surface far faster. The rates aren't checked against measurements, and an error of 10 kJ/mol changes one 8-fold at 300 °C. The methods share their entropies, whose error can be tenfold too, and isn't in the spread.", "200 °C": {"log10_of_the_rate_per_s": {"ωB97M-V": -10.0, "PBE0-D3(BJ)": -7.9, "r²SCAN-D4": -5.6, "ωB97M(2)": -10.4, "CCSD(T)": -9.7}, "spread_across_methods_in_powers_of_ten": 4.7, "in_ωB97M-V": {"set_by": "the products' parting", "ΔH_kJ_per_mol": 279, "log10_of_the_prefactor_of_exp(−ΔH/RT)_per_s": 20.8}}, "300 °C": {"log10_of_the_rate_per_s": {"ωB97M-V": -4.6, "PBE0-D3(BJ)": -2.9, "r²SCAN-D4": -1.1, "ωB97M(2)": -5.0, "CCSD(T)": -4.4}, "spread_across_methods_in_powers_of_ten": 3.9, "in_ωB97M-V": {"set_by": "the products' parting", "ΔH_kJ_per_mol": 278, "log10_of_the_prefactor_of_exp(−ΔH/RT)_per_s": 20.7}}, "400 °C": {"log10_of_the_rate_per_s": {"ωB97M-V": -0.9, "PBE0-D3(BJ)": 0.5, "r²SCAN-D4": 2.1, "ωB97M(2)": -1.2, "CCSD(T)": -0.8}, "spread_across_methods_in_powers_of_ten": 3.3, "in_ωB97M-V": {"set_by": "the products' parting", "ΔH_kJ_per_mol": 277, "log10_of_the_prefactor_of_exp(−ΔH/RT)_per_s": 20.6}}}, "species": [{"species": "P(iPr)3", "name": "triisopropylphosphine", "formula": "C9H21P", "spin": "singlet", "starts_relaxed": {"by the learned potential": 32, "by DFT, until clearly higher": 2}, "in_PBE0-D3(BJ)": {"bonds_to_the_centre": [{"ligand": "iPr", "count": 1, "distances_Å": {"P–C": 1.876}, "bond_order": 0.94, "relaxed_force_constant_N_per_m": 245, "ligand's_intrinsic_charge_e": -0.16}, {"ligand": "iPr", "count": 2, "distances_Å": {"P–C": 1.865}, "bond_order": 0.94, "relaxed_force_constant_N_per_m": 256, "ligand's_intrinsic_charge_e": -0.16}], "angles_degrees": {"C–P–C": [103, 104]}, "centre's_charge_e": {"intrinsic": 0.47, "Bader": 1.39}, "dipole_moment_D": 1.37, "highest_filled_level_eV": -6.04, "orbital_gap_eV": 5.84, "zero_point_energy_kJ_per_mol": 745.6, "entropy_at_298_K_J_per_mol_K": 482, "strongest_harmonic_infrared_bands_[cm⁻¹,km/mol]": [[3037, 160], [3043, 55], [3103, 83], [3108, 83], [3126, 102]], "atoms_Å": "P 0.000 0.000 0.000; C -2.503 -0.377 1.439; C -1.047 -0.810 1.329; C -0.346 -0.690 2.679; H -3.018 -0.988 2.186; H -2.588 0.662 1.763; H -3.045 -0.476 0.500; H -1.030 -1.868 1.045; H -0.299 0.350 3.010; H -0.884 -1.255 3.446; H 0.677 -1.062 2.631; C 0.342 -2.378 -1.381; C -0.377 -1.039 -1.502; C -1.839 -1.235 -1.871; H 1.403 -2.244 -1.163; H 0.251 -2.948 -2.309; H -0.087 -2.991 -0.584; H 0.113 -0.482 -2.308; H -1.924 -1.757 -2.829; H -2.376 -0.289 -1.961; H -2.354 -1.845 -1.126; C -0.637 2.574 0.768; C -0.891 1.590 -0.368; C -0.404 2.176 -1.687; H -1.147 3.522 0.576; H 0.432 2.781 0.866; H -0.987 2.199 1.731; H -1.967 1.405 -0.441; H 0.685 2.269 -1.696; H -0.823 3.175 -1.833; H -0.697 1.568 -2.544"}}, {"species": "P(iPr)2", "name": "diisopropylphosphorus", "formula": "C6H14P", "spin": "doublet", "⟨S²⟩_in_ωB97M-V": 0.753, "starts_relaxed": {"by the learned potential": 32, "by DFT, until clearly higher": 3}, "in_PBE0-D3(BJ)": {"bonds_to_the_centre": [{"ligand": "iPr", "count": 2, "distances_Å": {"P–C": 1.859}, "bond_order": 0.97, "relaxed_force_constant_N_per_m": 255, "ligand's_intrinsic_charge_e": -0.14}], "angles_degrees": {"C–P–C": [102]}, "centre's_charge_e": {"intrinsic": 0.29, "Bader": 0.92}, "centre's_intrinsic_spin_population": 0.98, "dipole_moment_D": 1.61, "highest_filled_level_eV": -5.95, "orbital_gap_eV": 3.76, "zero_point_energy_kJ_per_mol": 493.2, "entropy_at_298_K_J_per_mol_K": 406, "strongest_harmonic_infrared_bands_[cm⁻¹,km/mol]": [[637, 21], [1497, 36], [3037, 138], [3106, 88], [3124, 90]], "atoms_Å": "P 0.000 0.000 0.000; C 1.388 0.585 2.306; C -0.026 0.649 1.742; C -0.600 2.057 1.850; H 1.401 0.899 3.353; H 2.059 1.247 1.752; H 1.799 -0.424 2.249; H -0.659 -0.034 2.321; H -1.645 2.103 1.541; H -0.544 2.412 2.884; H -0.035 2.757 1.229; C -1.927 -0.350 -1.937; C -1.785 0.141 -0.501; C -2.732 -0.604 0.432; H -1.679 -1.413 -2.011; H -1.265 0.191 -2.616; H -2.953 -0.222 -2.290; H -2.033 1.208 -0.476; H -2.715 -0.201 1.445; H -2.471 -1.664 0.487; H -3.760 -0.535 0.065"}}, {"species": "iPr", "name": "isopropyl radical", "formula": "C3H7", "smiles": "C[CH]C", "spin": "doublet", "⟨S²⟩_in_ωB97M-V": 0.754}], "run_times": ["search over shapes, conformers and spins, with the learned potential OrbMol-v2, 3 runs (10 to 31 atoms): 12 to 128 s each on 4 vCPUs (AMD EPYC, Intel Xeon).", "PBE0-D3(BJ) relaxations and vibrations, in the DFT code (31 atoms): 135 s on 16 vCPUs (AMD EPYC).", "single points in four functionals, with PBE0's charges and bond orders, in the DFT code (31 atoms): 128 s on 16 vCPUs (AMD EPYC).", "PBE0-D3(BJ) relaxations and vibrations, in the DFT code (21 atoms): 181 s on 8 vCPUs (AMD EPYC).", "single points in four functionals, with PBE0's charges and bond orders, in the DFT code (21 atoms): 116 s on 8 vCPUs (AMD EPYC).", "PBE0-D3(BJ) relaxations and vibrations, in the DFT code (10 atoms): 15 s on 4 vCPUs (AMD EPYC).", "single points in four functionals, with PBE0's charges and bond orders, in the DFT code (10 atoms): 28 s on 4 vCPUs (AMD EPYC).", "CCSD(T) in a triple-zeta basis, and MP2 in a quadruple-zeta one, in the DFT code (31 atoms): 37 s on one H200.", "CCSD(T) in a triple-zeta basis, and MP2 in a quadruple-zeta one, in the DFT code, in which at least one calculation stopped for want of memory (21 atoms): 179 s on 16 vCPUs (AMD EPYC).", "CCSD(T) in a triple-zeta basis, and MP2 in a quadruple-zeta one, in the DFT code (21 atoms): 966 s on 32 vCPUs (Intel Xeon).", "CCSD(T) in a triple-zeta basis, and MP2 in a quadruple-zeta one, in the DFT code (10 atoms): 24 s on 8 vCPUs (AMD EPYC).", "PBE0-D3(BJ) single points of the two unrelaxed fragments, in the DFT code (21 atoms): 11 s on 8 vCPUs (AMD EPYC)."]}